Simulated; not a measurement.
{"formula": "PaOBr3", "space_group": "C2/m", "property": "lattice thermal conductivity", "of": {"temperature_K": 600}, "method": {"name": "the phonons' Boltzmann equation with three-phonon, four-phonon and isotope scattering, and wave-like tunnelling between branches, on forces from r²SCAN+rVV10", "program": "The DFT code, phono3py 4.13 and FourPhonon 1.3, with our own scripts for the force constants", "known_error": "In our tests near 300 K, some in PBEsol, crystals that were too anharmonic for this method or had imaginary modes came out at 0.3 to 4 times the measured value."}, "notes": ["An element's sites are numbered in the order in which the structure lists them.", "Pa is taken as one isotope, and the defects that radioactive decay leaves in a real crystal, which lower its conductivity, are left out.", "Wavevectors q are in the reciprocal axes of the conventional cell.", "The vibrations are calculated without spin–orbit coupling, which can shift them with such heavy atoms.", "The remaining notes are on the crystal's structure and ground state.", "Few compounds of Pa have been made, so a missing competing phase is likelier than usual.", "Where empty 5f levels set the gap, that in r²SCAN+rVV10 can be far narrower than a hybrid functional's, and we haven't tested it against measurement.", "With spin–orbit coupling a gap in r²SCAN+rVV10 is usually too narrow, so it needn't be nearer the real one than the gap without."], "caution": "Some of these results are doubtful; see the notes after them.", "values": {"conductivity_W_per_m_K": null}, "structure": {"cell": {"a": 16.901, "b": 3.992, "c": 9.716, "beta": 118.69}, "sites": [["Pa", "4i", 0.2123, 0, 0.3144], ["O", "4i", 0.2704, 0, 0.585], ["Br", "4i", 0.0403, 0, 0.2492], ["Br", "4i", 0.3796, 0, 0.356], ["Br", "4i", 0.3332, 0, 0.935]], "relaxed_in": "r²SCAN+rVV10", "starting_structure": "a measured one from the Crystallography Open Database"}, "ground_state": {"method": "r²SCAN+rVV10", "program": "dft", "energy_above_hull_meV_per_atom": 0, "magnetic_order": "none"}, "notes_on_the_results": {"notes": ["The conductivity isn't settled, since at 600 K the calculated widths of its phonons are on average 11.6% of their frequencies, and we trust this perturbation theory only up to 8%. Without four-phonon scattering, whose calculated rates are unsure once they are so high, the mean width would be 5.1%. The fitted force constants give no imaginary phonon.", "Much of the heat would pass by tunnelling between modes, which this method overestimates in a crystal of weakly bound layers, chains or molecules. The solution itself came to 0.64 W/(m K), as a mean over directions. That and the figures below may be far off, and count as no values. In our tests, crystals that were too anharmonic mostly came out at 0.4 to 0.9 times their measured conductivities, but CuI at 4 times. The force constants were fitted to the forces in 142 randomly displaced supercells, with Born charges found by perturbation theory with r²SCAN.", "By direction, the solution came to 0.22 W/(m K) along a, 1.47 along b and 0.23 along c, and its principal values are 0.22, 0.24 and 1.47. The lowest lies 2° from a. The lowest isn't settled, since much of it is tunnelling between modes, which this method overestimates across weakly bound layers or chains. The middle principal value, 0.24, may be too high, since 52% of it is tunnelling between modes, which this method overestimates across weakly bound chains or molecules.", "The heat capacity is 1.41 MJ/(m³ K). In displacements as large as classical thermal motion's, the cubic forces are 25% of the harmonic ones. The strongest bonds set that figure, which says little of a loosely held atom. Over all the modes, most of which carry little heat, the phonons' widths are on average 11.6% of their frequencies, and would be 5.1% without four-phonon scattering. Four-phonon collisions make 33% of the scattering of those that carry the heat.", "Half of the heat is carried by phonons below 128 cm⁻¹, and nine tenths below 523, in a spectrum that reaches 652 and whose widest gap runs from 297 to 336. Half is carried by free paths of over 1.4 nm, in modes that hold 8.1% of the heat capacity. Half is carried by phonons that are faster than 2.4 km/s, and half by those that live longer than 0.60 ps. These medians follow whichever modes still carry the heat, so more scattering can raise them.", "By frequency, in steps of 100 cm⁻¹ from zero, the shares of the heat are 47, 10, 4, 13, 13 and 9%, with 5% above 600. By branch, counted from the lowest at each wavevector, the first 6 carry 9, 14, 11, 4, 1 and 1%, and the other 24 together 61%.", "These are the 8 modes with the largest shares of the heat on this mesh of 1,190 wavevectors, each with its number of equivalent wavevectors, its frequency, speed and lifetime, and their joint share: branch 3 at q = (1/5, 1/17, −1/7), ×4, 20 cm⁻¹, 3.6 km/s, 5.7 ps, 1.2%; branch 3 at q = (0, 1/17, 1/7), ×4, 21 cm⁻¹, 3.5 km/s, 4.6 ps, 0.9%; branch 3 at q = (1/5, 1/17, 0), ×4, 21 cm⁻¹, 3.6 km/s, 4.0 ps, 0.8%; branch 3 at q = (0, 1/17, 0), ×2, 20 cm⁻¹, 3.7 km/s, 5.5 ps, 0.8%; branch 3 at q = (2/5, 1/17, −1/7), ×4, 22 cm⁻¹, 3.4 km/s, 3.5 ps, 0.6%; branch 1 at q = (0, 1/17, 0), ×2, 6 cm⁻¹, 1.4 km/s, 28 ps, 0.5%; branch 2 at q = (1/5, 1/17, −1/7), ×4, 11 cm⁻¹, 1.7 km/s, 10 ps, 0.5%; branch 27 at q = (1/5, 1/17, 0), ×4, 430 cm⁻¹, 17 km/s, 0.15 ps, 0.5%. The modes nearest Γ also stand for the longer waves that the mesh misses, so their shares, and those of the lowest frequencies, depend on the mesh. The four-phonon rates are sampled at random, so the lifetime and share of a mode that is scattered mostly that way can be far off.", "It would be 72% higher without four-phonon scattering, the same with one isotope of each element, and 6% lower by relaxation times, which treat every collision as resisting the flow. The rise without four-phonon scattering is more than those collisions' share suggests, partly since it rests on modes with little other scattering, which are sampled coarsely. Tunnelling between modes gives 22% of it, or 0.14 W/(m K), which is left out of the shares of the heat above. Our own correction for the longest sound waves, which phono3py's mesh samples poorly, gives 3% of the conductivity. In grains of 100 nm, whose walls scatter every phonon, it is 0.62 W/(m K), or 97% as much. That includes 0.14 W/(m K) of tunnelling, which was calculated again with the walls' scattering added to the modes' widths. Of the heat in those grains, tunnelling aside, half is carried below 136 cm⁻¹ and nine tenths below 531, and the lowest three branches carry 32%. Tunnelling isn't calculated again for the mean values without four-phonon scattering and with one isotope of each element, but is held at 0.14 W/(m K).", "By the fitted force constants, the lowest optical mode at Γ is 27 cm⁻¹, with 81% of its kinetic energy on Br (34% on Br3 and 33% on Br1) and 18% on Pa; and the lowest mode of the waves that double the cell, at q = (1, 0, 1/2), is 12 cm⁻¹, moving the atoms mostly along b, with 50% of its kinetic energy on Pa and 46% on Br (16% on Br3 and 16% on Br2). Under 40 cm⁻¹ the fit can be off by tens of cm⁻¹, and can hide a weak instability. A mode can be low because its atoms are heavy, so these shares needn't show which atom is held most loosely.", "At 600 K its phonons are strongly damped. Heat then also shifts their frequencies, which is left out, and can change the value by a third or more.", "A separate calculation of its harmonic spectrum, by frozen waves, found no imaginary mode at its own wavevectors.", "The remaining notes are on the crystal's structure and ground state.", "The crystal's relaxation moved far from the starting structure."]}, "run_times": {"this_property": ["Drawing of randomly displaced supercells: 2 s on 4 vCPUs (AMD EPYC).", "r²SCAN+rVV10 single point, 112 runs: from 45 s (30 atoms, 2×2×2 k-mesh) to 2.2 min (50 atoms, 3 k-points) on 16 vCPUs, summing to 2.2 h.", "r²SCAN+rVV10 single point, 34 runs: from 2.2 min (30 atoms, 4 k-points) to 4.4 min (30 atoms, 6 k-points) on 4 vCPUs (AMD EPYC), summing to 1.9 h.", "r²SCAN DFPT permittivity and Born charges with their ground state (10 atoms, 60 k-points, 80-point k-mesh for the field's response in a reduced basis, 240-point k-mesh for the sum of the electric susceptibility): 2.2 min on 16 vCPUs (AMD EPYC).", "phono3py and FourPhonon, phonon Boltzmann transport with three-phonon scattering and randomly sampled four-phonon processes, after a fit of force constants to given forces (10 atoms, 1,190 three-phonon q-points): 8.8 min on 16 vCPUs (AMD EPYC).", "Together these used 45 vCPU-hours."]}}